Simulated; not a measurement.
{"formula": "NaBa3BiO6", "space_group": "R-3c", "property": "Seebeck coefficient against doping and temperature", "of": {"carriers": "electrons"}, "method": {"name": "Boltzmann equation at a constant relaxation time, on r²SCAN's bands with spin–orbit coupling", "program": "The DFT code and BoltzTraP2 26.3.1", "known_error": "In our only tests with gaps over 1 eV in r²SCAN, on three oxides and TiCoSb, whose gaps reach 2.2 eV, it fell short of all 14 measured coefficients, typically by a third."}, "notes": ["BoltzTraP2 interpolated the bands from 58 k-points that symmetry leaves distinct, and misses further points near the edges by about 3 meV.", "Each mass is that of one parabolic band with as many electrons and the same conductivity or Seebeck coefficient.", "The values without an axis are for grains of all orientations side by side.", "While one sign of carrier conducts, the coefficient depends on how the relaxation time changes with energy, and not on its length. The second set of values has scattering in proportion to the density of states, which in doped crystals missed measurements by more, nearly always falling short, and sometimes had the wrong sign.", "The highest power factor is sought among the dopings of 10¹⁷ to 10²¹ per cm³ that give the coefficient the carriers' own sign, and leave the Fermi level within 0.5 eV of the gap.", "Doping only moves the Fermi level in the static crystal's bands, which is crude at 10²¹ per cm³. Phonon drag and polarons are left out, and whether the crystal can be so doped or so heated isn't calculated.", "The remaining notes are on the crystal's structure and ground state.", "The gap in r²SCAN is typically 20 to 30% too narrow, by our tests."], "values": {"net_doping_per_cm3": [1e+18, 1e+19, 1e+20, 1e+21], "seebeck_coefficient_microvolt_per_K": {"300 K": [-425, -233, -81, -18], "600 K": [-518, -322, -145, -36], "900 K": [-576, -379, -193, -56]}, "seebeck_coefficient_with_scattering_by_density_of_states_microvolt_per_K": {"300 K": [-370, -182, -43, 17], "600 K": [-458, -263, -89, 25], "900 K": [-511, -314, -128, 16]}, "seebeck_coefficient_by_axis_microvolt_per_K": {"a": {"300 K": [-425, -233, -82, -21], "600 K": [-520, -324, -147, -40], "900 K": [-579, -382, -196, -60]}, "c": {"300 K": [-424, -232, -80, -11], "600 K": [-516, -320, -141, -26], "900 K": [-570, -373, -186, -46]}}, "conductivity_over_relaxation_time_1e18_per_ohm_m_s": {"300 K": [0.045, 0.44, 3.9, 21], "600 K": [0.04, 0.39, 3.6, 19], "900 K": [0.034, 0.34, 3.1, 17]}, "conductivity_over_relaxation_time_by_axis_1e18_per_ohm_m_s": {"a": {"300 K": [0.045, 0.44, 4.0, 23], "600 K": [0.04, 0.4, 3.6, 21], "900 K": [0.034, 0.34, 3.1, 18]}, "c": {"300 K": [0.045, 0.44, 3.9, 18], "600 K": [0.039, 0.39, 3.5, 16], "900 K": [0.033, 0.32, 2.9, 14]}}, "fermi_level_above_the_conduction_band_bottom_eV": {"300 K": [-0.06, 0.0, 0.12, 0.42], "600 K": [-0.19, -0.06, 0.09, 0.4], "900 K": [-0.33, -0.15, 0.05, 0.36]}, "conductivity_mass_in_electron_masses": {"300 K": [0.63, 0.64, 0.72, 1.3], "600 K": [0.71, 0.72, 0.79, 1.5], "900 K": [0.83, 0.84, 0.92, 1.7]}, "seebeck_mass_in_electron_masses": {"300 K": [0.59, 0.59, 0.61, 0.6], "600 K": [0.61, 0.61, 0.63, 0.6], "900 K": [0.63, 0.64, 0.65, 0.64]}, "highest_power_factor_over_relaxation_time_1e10_W_per_m_K2_s": {"300 K": 2.9, "600 K": 7.5, "900 K": 12}, "doping_at_that_power_factor_per_cm3": {"300 K": 4e+19, "600 K": 1e+20, "900 K": 2e+20}, "seebeck_coefficient_at_that_power_factor_microvolt_per_K": {"300 K": -140, "600 K": -145, "900 K": -160}, "gap_of_these_bands_eV": 2.57}, "structure": {"cell": {"a": 10.432, "c": 12.121}, "sites": [["Na", "6a", 0, 0, 0.25], ["Ba", "18e", 0.3504, 0, 0.25], ["Bi", "6b", 0, 0, 0], ["O", "36f", 0.0214, 0.1753, 0.3972]], "relaxed_in": "r²SCAN", "starting_structure": "a calculated one from the Materials Project"}, "ground_state": {"method": "r²SCAN", "program": "dft", "energy_above_hull_meV_per_atom": 0, "magnetic_order": "none"}, "notes_on_the_results": {"notes": ["The bands have a gap of 2.57 eV, against a gap of 2.54 eV without spin–orbit coupling.", "Within 0.3 eV of their bottom, the conduction bands have minima at Γ (one valley)."]}, "run_times": {"this_property": ["r²SCAN+SOC single point with band energies, 3 runs (22 atoms, 32 k-points): from 10 s (bands at 3 k-points) to 33 s (bands at 79 k-points) on 16 vCPUs (AMD EPYC), summing to 57 s.", "BoltzTraP2, band interpolation and Boltzmann transport (22 atoms, 26 bands, 58 irreducible k-points): 5 s on 4 vCPUs (AMD EPYC).", "BoltzTraP2, band interpolation and search for valleys (22 atoms, 26 bands, 58 irreducible k-points): 2 s on 4 vCPUs (AMD EPYC).", "Together these used 16 vCPU-minutes."]}}